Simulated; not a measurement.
{"formula": "Sr4CaMg", "space_group": "C2/c", "property": "orbital make-up of the electronic states", "method": {"name": "r²SCAN, with Löwdin's projections of the states", "program": "our DFT code", "known_error": "In our tests on 61 crystals, our DFT code and VASP agreed within 0.05 eV on a centre and 1 point on a share nine times in ten, but another choice of orbitals often changes a share by 10 to 60% of itself, and typically moves a centre by 0.1 eV, or by 0.3 for an early metal's d and 0.7 for a metal's p."}, "notes": ["Our DFT code projects the states on free atoms' orbitals, made orthogonal by Löwdin's method, and our own script averages over energy, so counts and shares are approximate."], "caution": "The crystal's structure or ground state is in some doubt; see the notes after the results.", "structure": {"cell": {"a": 10.934, "b": 16.41, "c": 7.084, "beta": 108.93}, "sites": [["Sr", "8f", 0.1098, 0.1787, 0.0585], ["Sr", "8f", 0.2168, 0.4122, 0.3623], ["Ca", "4e", 0, 0.6105, 0.25], ["Mg", "4e", 0, 1, 0.25]], "relaxed_in": "r²SCAN", "starting_structure": "a calculated one from the Alexandria database"}, "values": {"shares_at_the_fermi_level_percent": null}, "ground_state": {"method": "r²SCAN", "program": "our DFT code", "energy_above_hull_meV_per_atom": 79, "magnetic_order": "ferromagnetic", "kind_of_order_is_decided_in_this_method": false}, "notes_on_the_results": {"notes": ["This analysis names no shell of its elements.", "A run for this analysis departs from the ground state's: a moment differs by 0.21 μB. So one of the two isn't converged, or they are in different states. For that reason its figures, which follow, don't count as the crystal's values. States at the Fermi level, per eV and per atom of each element: Sr 4d 0.963 and Ca 3d 0.641. So the states there are 60% Sr 4d, 10% Ca 3d and 30% in other orbitals. The d shells of Sr and Ca are wide enough to take in part of their neighbours' states, so their shares can be too high. All the states, of both spins, per eV and atom: 1.067 at the Fermi level. Below it they average 0.982 over 0.3 eV and 0.745 over 1.5 eV, and above it 1.613 and 1.457. Within 1.5 eV of the Fermi level, and averaged over about 0.1 eV, that density is highest (1.76) at +0.25 eV. It is lowest (0.48) at −1.45 eV.", "The remaining notes are on the crystal's structure and ground state.", "Another structure of this formula, one from Alexandria in space group P4/mmm, lies 44 meV per atom below the crystal.", "The magnetic order is undecided, since no order with opposed spins was tried. DFT often gives a metal weak moments that the real one lacks, so this one's may not be real."]}, "run_times": {"this_property": ["Our DFT code, r²SCAN single point with density of states, 2 runs (12 atoms, 640-point k-mesh for the density of states, spin-polarised): 8.5 min (96 k-points) and 17 min (288 k-points) on 16 vCPUs (Intel Xeon)."]}}